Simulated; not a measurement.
{"title": "A matched pair for the selective deposition of Ru: Ru(tmm)(CO)₃, with BuSH as the inhibitor, on Co(0001) and on SiO₂", "precursor": "Ru(tmm)(CO)₃ [tricarbonyl(trimethylenemethane)ruthenium]", "inhibitor": "BuSH [butanethiol]", "co-reactant": "H₂ [hydrogen]", "series": ["Selective deposition: Ru(tmm)(CO)₃ [tricarbonyl(trimethylenemethane)ruthenium], after BuSH [butanethiol], on two surfaces. The first is each member in turn, and the second is amorphous SiO₂ with 4.1 OH per nm²", "Selective deposition: each precursor, after BuSH [butanethiol], on two surfaces. The first is bare Co(0001), and the second is amorphous SiO₂ with 4.1 OH per nm²", "Selective deposition: Ru(tmm)(CO)₃ [tricarbonyl(trimethylenemethane)ruthenium], after each inhibitor, on two surfaces. The first is bare Co(0001), and the second is amorphous SiO₂ with 4.1 OH per nm²"], "method": "Plane-wave PAW DFT, on periodic slabs. Learned potentials quenched any glass and proposed the poses and paths, and r²SCAN+rVV10 refined the lowest, so it gives the structures, bond lengths and charges. The other functionals' energies are single points on those structures, with hybrids only where the slab has a gap. A lower pose or path may exist, and only a few sorts of first reaction were searched. On a layer those were up to three sorts at what is left of the surface, and one attack on the inhibitor.", "known_errors": "Such calculations failed our test of whether they predict a measured selectivity. A kinetic rule, which we fixed beforehand, turned their energies into a call of growth on one surface, on the other, or with no selectivity. It was right for 22 of 50 published cases (44%), where always saying “no selectivity” is right for 25. Of the 25 selective cases it got 6 and had 3 backwards, and it called 9 of the other 25 selective. Where all the functionals agreed it was right for 19 of 38. On 24 further cases it got 11, as does that same guess. This tests the slabs, the energies and that rule together, and says nothing of any one energy's accuracy. The simpler comparisons of rates that are given here weren't tested themselves, and neither they nor the methods' agreement should be read as a forecast of whether or where a film grows. Each surface is one small, ideal patch, which is taken to stay as it is. A rate is that of the most reactive site that was found, however scarce, so a face with few such sites can seem as reactive as one with many. Steps, grain boundaries, dirt, later reactions, the precursor's decomposition in the gas and the growth of nuclei are left out, so a ratio of first steps' rates isn't a film's selectivity. This method's transition states missed our check against measurements: r²SCAN+rVV10 put 18 of 19, mostly of small molecules on silicon and metals, lower against the gas than experiments do, and was off by 0.38 eV on average (76% of their mean size, or 3.7 decades in a rate at 250 °C), and rev-vdW-DF2 by 0.30 eV (59%). A second check judged r²SCAN+rVV10's mean errors by pass marks that we fixed beforehand. Its measurements are mostly of small molecules, and its desorptions mostly of weakly bound ones, near 200 K. The 55 free-energy barriers to desorption from metals were 22% off, mostly too high, which passes, but is no better than guessing one value for all (rev-vdW-DF2 was 30% off, mostly too low, and misses). Without Au and Ag r²SCAN+rVV10's error is 32%, which would miss. The 31 on bare oxides and graphite were 18% off, which passes (rev-vdW-DF2 was 29% off, and misses). The 20 prefactors of desorption were 1.5 decades off, mostly too high, which only just passes, but is no better than guessing one value for all. The 16 free-energy barriers to a first reaction on metals were 26% off, mostly too low, which misses (rev-vdW-DF2 was 26% off, mostly too low, and misses). The 14 free-energy barriers to a layer's decomposition on metals were 51% off, mostly too high, which misses, and is no better than guessing one value for all (rev-vdW-DF2 was 50% off, and misses). The worst was four times too high, in a perfect layer that left its fragments no free site, and 3 more layers gave no value. The 10 chances that a precursor reacts at a collision were 4.2 decades off, too high in 8, which misses, and is no better than guessing one value for all (rev-vdW-DF2 was 4.0 decades off, too high in 8, and misses). About half of those references are our estimates from the dose that saturates a face, whereas the calculation is for its best site. The 12 chances that H₂ or CH₄ reacts at a collision with a metal were 1.6 decades off, too high in 12, which passes (rev-vdW-DF2 was 1.0 decades off, too high in 10, and passes). The 43 full layers' densities were 27% off, which misses. On metals the outcome was right for 42 of 43 molecules that react on heating, and 18 of 27 that leave whole, which misses. Another 5 of its slowest cases hadn't ended. No rate was checked for a precursor of Mo, Ru or Hf, on a native oxide, or for any precursor on a layer. The SiO₂ slab isn't in its lowest form. The values here count from the slab as it was prepared, unless they say otherwise.", "definitions": "Energies are electronic ones, in eV, with no zero-point term. A binding energy, a top and a reaction energy count from the surface and the molecule apart, and are negative where they lie lower. A reaction's top is its highest saddle, or what stands in for one, and its products may lie higher still. Its barrier is that top above the whole molecule's bound state, as it's given. No barrier was searched between that state and the gas or a path's start, so the desorption barrier is taken as the binding's size. A reaction's values are those of the site where its path was followed, and its product may lie lower at another. A table of the fastest reaction's rates takes each method's own fastest at each temperature. But on a layer each reaction's way in from the gas was followed too, and gives the top where it's the harder step. A layer's loss counts from the intact layer, with any co-reactant apart. It's that of one of the better-held molecules, so a weaker one may go sooner, and the last ones later. A method that has no value for it is given r²SCAN+rVV10's in the fates. Those and the uptakes are a freshly dosed layer's, before any co-reactant. A star marks what is bound to the surface, and ·H a molecule or ligand that has taken up a hydrogen.", "rates": {"about": "Rates are by transition-state theory, from each named method's energies on r²SCAN+rVV10's structures, with a value for each temperature. The spread is the range of the methods' logarithms. rev-vdW-DF2 and optB88-vdW are close kin, so their agreement shows little. Gases are ideal, with their translation, rigid rotation, symmetry number and spin. Calculated vibrations are r²SCAN+rVV10's harmonic ones, of the whole molecule and of the surface's light atoms that it engages. A small imaginary one counts as real, and any under 50 cm⁻¹ is raised to that. Estimated vibrations come from a rule of ours, which turns a gas's rigid motions into soft vibrations and is fitted to calculated ones, so their prefactors are only typical ones. On 919 calculated states, most of them outside that fit, it misses the free energy's thermal part by 12% on average (about 13-fold in a rate at 280 °C), and by far more with bulky ligands, so it's shifted to match a like calculated state where there is one. For a bulky precursor that is bonded or reacting on an insulator's layer, that shift instead comes from fits of ours to how tightly its structure is held, made on about 4,000 calculated states. With each face left out in turn, they miss those states' thermal part by 5% on average (about threefold in a rate at 250 °C). They're less sure in the most crowded states, and at a top that is no saddle. On a conductor's layer the same fits are used, and are less sure, since they were made on insulators. They're corrected there by half of their mean miss on the clean face, for that precursor or else for others. Every site is taken to cover 0.2 nm², to match the calculated one, to ignore its neighbours and to trap each molecule that strikes it while it's empty. Desorption follows from that by detailed balance. “At once” marks a constant over kT/h, about 10¹³ s⁻¹, where this theory fails and no spread is given. A reaction's rate is how fast an unreacted site is converted for good, if that were its only reaction. A product can fall back until its by-product leaves, or until a further step uses it up, which is assumed to take a second. Only the time that a site spends unreacted is counted, so a rate can exceed that step's. A layer's group that leaves as a molecule counts as lost only once it's in the gas. An H atom that splits off an arriving molecule on a metal is assumed not to return. The rate includes the wait for a molecule, so it can't exceed the collisions, and methods that all reach that limit may still differ on the barrier. Tunnelling, other conformers and a weakly bound molecule's free gliding are left out, so the spread isn't the whole error. These are single steps on an ideal face, and not rates of growth.", "celsius": [150, 250, 350], "pressures_Pa": {"precursor": 10, "inhibitor": 100, "co-reactant": 100}}, "surfaces": {"Co(0001)": {"is": "bare Co(0001)", "work_function_eV": {"r²SCAN+rVV10": 5.11}}, "SiO₂": {"is": "amorphous SiO₂ with 4.1 OH per nm²", "note": "This is one patch of 1.5 nm² of one glass, whose sites differ from each other and from other patches'. It has strained small rings, and hollows about 5 Å deep.", "its_form_here": "These are the values of another form of the surface, 0.02 eV below the prepared one in r²SCAN+rVV10, to which it relaxed once a molecule was taken off.", "slab's_band_edges_from_the_vacuum_eV": {"r²SCAN+rVV10": {"highest_filled": -7.92, "lowest_empty": -1.73}, "HSE06-D3(BJ)": {"highest_filled": -8.86, "lowest_empty": -1.55}}}}, "precursor_on_the_clean_surfaces": {"Co(0001)": {"cell": "0.84 nm², 64 atoms before the gas, 3×3 k-points and 540 eV", "doubts": ["Some of these results are doubtful; see the notes after them."], "whole_molecule": {"held_by": "7 bonds between its C and the face's Co and 4 bonds between its Ru and the face's Co", "shortest_distances_Å": {"its C to the face's Co": 1.92, "its Ru to the face's Co": 2.51}, "its_most_stretched_bond": "Ru–C, by 59%", "bader_charge_of_the_bound_molecule_e": -1.23, "binding_energy_eV": {"r²SCAN+rVV10": -3.01, "rev-vdW-DF2": -2.68, "optB88-vdW": -2.54, "spread": "0.47 eV (16%)"}, "vibrations": "calculated", "desorption": {"log10_prefactor_per_second_at_250_C": 18.6, "log10_rate_constant_per_second": {"r²SCAN+rVV10": [-17.8, -10.9, -6.1], "rev-vdW-DF2": [-13.8, -7.6, -3.4], "optB88-vdW": [-12.2, -6.3, -2.3], "spread": [5.6, 4.6, 3.8]}}}, "fastest_reaction_by_r²SCAN+rVV10_at_250_C": {"equation": "Ru(tmm)(CO)₃ → C₇H₅O₃Ru* + H*, by C–H scission", "doubts": ["Some of these results are doubtful; see the notes after them."], "sort": "scission of one of its C–H bonds", "lengths_at_its_top_Å": {"C–H, parting": 1.73}, "bader_charge_of_the_gas's_atoms_at_its_end_e": -1.85, "reaction_energy_eV": {"r²SCAN+rVV10": -2.9, "rev-vdW-DF2": -2.62, "optB88-vdW": -2.41, "spread": "0.49 eV (17%)"}, "vibrations": "calculated and estimated", "log10_prefactor_per_second_at_250_C": 13.3, "notes_on_the_results": {"doubts": ["By r²SCAN+rVV10 at 250 °C its H could return within a second, so its rate holds only if that H is carried off."]}}, "other_reactions": [{"equation": "Ru(tmm)(CO)₃ → Ru(tmm)(CO)₂* + CO*", "r²SCAN+rVV10": {"reaction_energy_eV": -3.2}, "notes_on_the_results": {"doubts": ["At 250 °C its product mostly falls back."]}}], "notes_on_the_results": {"doubts": ["The bound molecule has a bond far longer than in the gas (Ru–C, by 59%), so it's only loosely called whole. Its binding, and the barriers that count from it, are those of a molecule that has already opened or partly come apart."]}}, "SiO₂": {"cell": "1.45 nm², 101 atoms before the gas, 1×1 k-points and 540 eV", "whole_molecule": {"held_by": "1 hydrogen bond between its O and the face's H", "shortest_distances_Å": {"its O to the face's H": 2.04}, "bader_charge_of_the_bound_molecule_e": 0.04, "binding_energy_eV": {"r²SCAN+rVV10": -0.86, "rev-vdW-DF2": -0.73, "optB88-vdW": -1.06, "HSE06-D3(BJ)": -0.93, "ωB97M-V": -0.89, "spread": "0.33 eV (38%)"}, "vibrations": "calculated", "desorption": {"log10_prefactor_per_second_at_250_C": 17.6, "log10_rate_constant_per_second": {"r²SCAN+rVV10": [8.8, 10.5, 11.6], "rev-vdW-DF2": [10.3, 11.7, 12.7], "optB88-vdW": [6.3, 8.5, 9.9], "HSE06-D3(BJ)": [7.9, 9.8, 11.0], "ωB97M-V": [8.4, 10.2, 11.4], "spread": [4.0, 3.2, 2.8]}}}, "fastest_reaction_by_r²SCAN+rVV10_at_250_C": {"equation": "O–H* + Ru(tmm)(CO)₃ → O–Ru(CO)₃(tmm·H)*", "doubts": ["Some of these results are doubtful; see the notes after them."], "sort": "addition of the face's O–H to its tmm ligand and its Ru", "lengths_at_its_top_Å": {"O–H, parting": 1.51, "H–C, forming": 1.3, "Ru–O, forming": 3.41}, "bader_charge_of_the_gas's_atoms_at_its_end_e": 0.73, "reaction_energy_eV": {"r²SCAN+rVV10": -1.23, "rev-vdW-DF2": -1.05, "optB88-vdW": -1.39, "HSE06-D3(BJ)": -1.19, "ωB97M-V": -1.33, "spread": "0.34 eV (28%)"}, "vibrations": "calculated", "log10_prefactor_per_second_at_250_C": 12.0, "notes_on_the_results": {"doubts": ["By r²SCAN+rVV10 at 250 °C its product mostly falls back, so its rate rests on the assumed further step, and would be higher if that is quicker.", "Its reaction energy is that of a lower form of the product, to which no way was calculated."]}}, "other_reactions": [{"equation": "Ru(tmm)(CO)₃ → Ru(tmm)(CO)₂* + CO", "doubts": ["Some of these results are doubtful; see the notes after them."], "r²SCAN+rVV10": {"reaction_energy_with_the_by_product_in_the_gas_eV": 0.93}, "notes_on_the_results": {"doubts": ["Its saddle is very loose, or another motion's."]}}]}}, "inhibitor_on_the_clean_surfaces": {"Co(0001)": {"cell": "0.84 nm², 64 atoms before the gas, 3×3 k-points and 510 eV", "whole_molecule": {"held_by": "2 bonds between its S and the face's Co", "shortest_distances_Å": {"its S to the face's Co": 2.2}, "bader_charge_of_the_bound_molecule_e": -0.09, "binding_energy_eV": {"r²SCAN+rVV10": -1.6, "rev-vdW-DF2": -1.4, "optB88-vdW": -1.4, "spread": "0.20 eV (13%)"}, "vibrations": "calculated", "desorption": {"log10_prefactor_per_second_at_250_C": 18.0, "log10_rate_constant_per_second": {"r²SCAN+rVV10": [-0.2, 3.3, 5.6], "rev-vdW-DF2": [2.2, 5.2, 7.3], "optB88-vdW": [2.2, 5.2, 7.2], "spread": [2.4, 1.9, 1.7]}}}, "fastest_reaction_by_r²SCAN+rVV10_at_250_C": {"equation": "BuSH → SBu* + H*, by S–H scission", "sort": "scission of its S–H bond", "lengths_at_its_top_Å": {"S–H, parting": 1.42}, "bader_charge_of_the_gas's_atoms_at_its_end_e": -0.77, "vibrations": "calculated", "log10_prefactor_per_second_at_250_C": 12.4}}, "SiO₂": {"cell": "1.45 nm², 101 atoms before the gas, 1×1 k-points and 540 eV", "whole_molecule": {"held_by": "2 hydrogen bonds between its S and the face's H", "shortest_distances_Å": {"its S to the face's H": 2.17}, "bader_charge_of_the_bound_molecule_e": 0.09, "binding_energy_eV": {"r²SCAN+rVV10": -0.94, "rev-vdW-DF2": -0.9, "optB88-vdW": -1.14, "HSE06-D3(BJ)": -1.03, "ωB97M-V": -0.94, "spread": "0.24 eV (26%)"}, "vibrations": "calculated", "desorption": {"log10_prefactor_per_second_at_250_C": 17.4, "log10_rate_constant_per_second": {"r²SCAN+rVV10": [7.6, 9.5, 10.8], "rev-vdW-DF2": [8.1, 9.9, 11.1], "optB88-vdW": [5.2, 7.5, 9.1], "HSE06-D3(BJ)": [6.5, 8.6, 10.0], "ωB97M-V": [7.6, 9.5, 10.8], "spread": [2.9, 2.4, 2.0]}}}, "fastest_reaction_by_r²SCAN+rVV10_at_250_C": {"equation": "OH* + BuSH → SBu* + H₂O", "sort": "condensation of its S–H with the face's O–H group", "lengths_at_its_top_Å": {"S–H, parting": 1.68, "Si–O, parting": 1.74, "H–O, forming": 1.16, "Si–S, forming": 2.47}, "desorption_barrier_of_the_by_product_eV": {"r²SCAN+rVV10": 0.2, "rev-vdW-DF2": 0.06, "optB88-vdW": 0.13, "HSE06-D3(BJ)": 0.06, "ωB97M-V": 0.17, "spread": "0.14 eV (70%)"}, "vibrations": "calculated", "log10_prefactor_per_second_at_250_C": 11.9}, "other_reactions": [{"equation": "BuSH → SBu* + H*, by S–H scission, opening one of the face's Si–O bonds", "notes_on_the_results": {"doubts": ["At 250 °C its product mostly falls back.", "A path with a saddle 0.12 eV lower was passed over, for its poorer product or its other stages."]}}]}}, "inhibitor_layers": {"Co(0001)": {"form": "a layer of C₄H₉S from BuSH, held by S–Co bonds (BuSH → C₄H₉S* + ½ H₂)", "molecules_in_the_cell": 9, "molecules_per_nm2": 6.1, "height_Å": 7.9, "bonds_to_the_face": {"S–Co": {"for_each_molecule": 2.9, "mean_Å": 2.28}}, "share_of_the_face_hidden_from_above": 0.99, "widest_opening_from_above_Å": 0.3, "widest_opening_with_one_missing_Å": 2.7, "energy_of_adding_the_first_eV": {"r²SCAN+rVV10": -2.1, "rev-vdW-DF2": -1.96, "optB88-vdW": -1.96, "spread": "0.14 eV (7%)"}, "loss_by_heat": {"equation": "C₄H₉S* → C₄H₉* + S*", "doubts": ["Some of these results are doubtful; see the notes after them."], "reaction_energy_eV": {"r²SCAN+rVV10": 0.88, "rev-vdW-DF2": 0.88, "optB88-vdW": 0.83, "spread": "0.05 eV (6%)"}, "vibrations": "calculated and estimated", "log10_rate_of_crossing_its_top_per_molecule_per_second": {"r²SCAN+rVV10": [2.0, 4.1, 5.6], "rev-vdW-DF2": [2.6, 4.6, 6.0], "optB88-vdW": [2.8, 4.8, 6.1], "spread": [0.8, 0.7, 0.5]}, "notes_on_the_results": {"doubts": ["By r²SCAN+rVV10 at 250 °C its product mostly falls back, so its rate of crossing is an upper limit on its decomposing by this path.", "In C₄H₉S* → C₄H₉* + S* nothing was followed to the gas. Its products lie where the path ended, which may be far above their lowest places. So the molecule may decompose nearly as fast as it crosses that top."]}}, "loss_by_H₂": {"equation": "C₄H₉S* + H₂ → BuSH + H*", "doubts": ["Some of these results are doubtful; see the notes after them."], "reaction_energy_with_the_by_product_in_the_gas_eV": {"r²SCAN+rVV10": 1.58, "rev-vdW-DF2": 1.6, "optB88-vdW": 1.83, "spread": "0.25 eV (16%)"}, "vibrations": "calculated", "log10_rate_per_molecule_per_second": {"r²SCAN+rVV10": [-9.8, -6.8, -5.0], "rev-vdW-DF2": [-10.1, -7.1, -5.3], "optB88-vdW": [-12.5, -8.4, -5.8], "spread": [2.7, 1.6, 0.8]}, "notes_on_the_results": {"doubts": ["Its saddle is very loose, or another motion's.", "This is of H₂'s binding. No bound state of the whole molecule was found."]}}}, "SiO₂": {"form": "a layer of C₄H₉S from BuSH, held by S–Si bonds, in place of some of the face's OH (BuSH + OH* → C₄H₉S* + H₂O)", "molecules_in_the_cell": 5, "molecules_per_nm2": 3.4, "height_Å": 3.5, "bonds_to_the_face": {"S–Si": {"for_each_molecule": 1.0, "mean_Å": 2.11}}, "share_of_the_face_hidden_from_above": 0.94, "widest_opening_from_above_Å": 1.6, "widest_opening_with_one_missing_Å": 2.4, "face's_protons_left_in_the_cell": {"O–H": 1}, "energy_of_adding_the_first_eV": {"r²SCAN+rVV10": 0.24, "rev-vdW-DF2": 0.19, "optB88-vdW": 0.06, "HSE06-D3(BJ)": 0.06, "ωB97M-V": 0.2, "spread": "0.18 eV (75%)"}, "notes_on_the_results": {"doubts": ["By r²SCAN+rVV10 this form wouldn't be taken up in 100 s at 100 Pa and then stay for a second, between 100 and 300 °C, so the layer may not form.", "At 200 °C, with the inhibitor at 100 Pa and what it gives off at 0.1 Pa, this layer's free energy is about 1.7 eV a cell above that of the clean face, by r²SCAN+rVV10 and a lone molecule's thermal terms. So it would fill only with more of the inhibitor, or less of that gas."]}}}, "precursor_on_a_full_layer": {"Co(0001)": {"note": "These take the layer as given, though r²SCAN+rVV10 doesn't show it to stay at 150 or 250 or 350 °C.", "cell": "1.47 nm², with 238 atoms in the slab and its layer, 2×2 k-points and a cutoff of 540 eV", "whole_molecule": {"held_by": "no bond or hydrogen bond, going by distances", "shortest_distances_Å": {"its O to an inhibitor's H": 2.6}, "height_of_its_Ru_above_the_undisturbed_layer's_highest_heavy_atom_Å": 3.9, "bader_charge_of_the_bound_molecule_e": -0.01, "binding_energy_eV": {"r²SCAN+rVV10": -0.32, "rev-vdW-DF2": -0.23, "optB88-vdW": -0.38, "spread": "0.15 eV (47%)"}, "vibrations": "estimated", "desorption": {"log10_rate_constant_per_second": {"r²SCAN+rVV10": ["at once", "at once", "at once"], "rev-vdW-DF2": ["at once", "at once", "at once"], "optB88-vdW": ["at once", "at once", "at once"]}}}}, "SiO₂": "It wasn't calculated, since this layer isn't shown to stay at any of these temperatures, by any of the methods."}, "precursor_on_a_layer_with_one_molecule_missing": {"SiO₂": "It wasn't calculated, since this layer isn't shown to stay at any of these temperatures, by any of the methods."}, "comparison": {"about": "These are calculated steps on ideal slabs, and no forecast of whether or where a film grows, even where the methods agree. A rule that we built on such steps called 22 of 50 published cases of selective deposition rightly (44%), where always saying “no selectivity” gets 25. What follows comes from the same states as the rates above. The precursor's uptake is how often an empty site gains it for at least a second. Where the bound molecule stays that long, every collision is assumed to count, less any that a calculated saddle before that state turns back. Otherwise it's the collisions times the chance of its likeliest reaction that leaves its central atom there. It has a range where a product can fall back or carry that atom off, or where the whole molecule, if it ignored its neighbours, would fill most sites but leaves within a second, as the further step that uses that state up takes a second or no time. Where r²SCAN+rVV10 has a by-product leave within that second, its calculated exit is the further step, and gives no range. By our own criterion the inhibitor stays where a lone molecule takes the layer's form within 100 s at 100 Pa, and then can't return to the gas within a second. A form that loses an H to a metal, or an acidic one to a bare metallic nitride's N or a metal's adsorbed O (whose hop to the metal is assumed), stays instead unless it's over 0.2 eV uphill in free energy, with that H adsorbed or gone as H₂ at 0.1 Pa, and always where we lack the H's energy. The layer is then taken to be complete, unless heat removes one of its molecules, or takes one over the top of a scission on a metal (other than a β hydrogen's), within a second, which may only thin it, and the precursor then has no rate. Nor has it where a form that wouldn't last crosses such a top, or loses one of two fragments other than H, sooner than it returns to the gas. Otherwise, where no form stays the surface is taken to be clean, though a few molecules may still break there, and where only another form does, whose layer wasn't calculated, the precursor has no rate. A layer is full by our own cut-off on what a further molecule gains, and a missing molecule's site is as it was before the inhibitor came. Further bonds, cross-links and reactions of a molecule's leftover ligands are left out, and only a few sorts of loss were searched. A form that has given off a by-product is assumed not to return, though on a hydroxylated oxide it might, by taking a neighbouring OH's proton.", "the_inhibitor's_fate": {"Co(0001)": {"r²SCAN+rVV10": ["thins or decomposes", "thins or decomposes", "thins or decomposes"], "rev-vdW-DF2": ["thins or decomposes", "thins or decomposes", "thins or decomposes"], "optB88-vdW": ["thins or decomposes", "thins or decomposes", "thins or decomposes"]}, "SiO₂": {"r²SCAN+rVV10": ["reacts too slowly to stay", "reacts too slowly to stay", "reacts too slowly to stay"], "rev-vdW-DF2": ["reacts too slowly to stay", "reacts too slowly to stay", "reacts too slowly to stay"], "optB88-vdW": ["reacts too slowly to stay", "reacts too slowly to stay", "reacts too slowly to stay"], "HSE06-D3(BJ)": ["reacts too slowly to stay", "reacts too slowly to stay", "reacts too slowly to stay"], "ωB97M-V": ["reacts too slowly to stay", "reacts too slowly to stay", "reacts too slowly to stay"]}}, "log10_of_the_precursor's_uptake_on_Co(0001)_over_that_on_SiO₂": {"without the inhibitor": {"r²SCAN+rVV10": [7.6, 8.0, "7.0 to 9.6"], "rev-vdW-DF2": [8.5, "7.9 to 9.6", "7.5 to 11.0"], "optB88-vdW": [4.5, "4.7 to 6.4", "4.8 to 8.3"], "spread": [4.0, 3.3, 2.7]}}, "at_250_C": {"the inhibitor": "By r²SCAN+rVV10, on Co(0001) the inhibitor thins or decomposes, and on SiO₂ it reacts too slowly to stay. On Co(0001) heat breaks up a better-held molecule of the layer in very roughly 10^-4 s (C₄H₉S* → C₄H₉* + S*, +0.9 eV), though its fragments may rejoin. What that leaves can differ from the calculated gap.", "without the inhibitor": "By r²SCAN+rVV10, on Co(0001) the precursor binds by 3.0 eV and stays, and is assumed to be taken up at every collision, which is an upper limit, as any barrier on its way in is left out. On Co(0001) its bound state already has a bond far longer than in the gas, and so is partly reacted. On SiO₂ the precursor is taken up by reacting (O–H* + Ru(tmm)(CO)₃ → O–Ru(CO)₃(tmm·H)*), at about 10^-4 s⁻¹. Its calculated uptake is at least tenfold faster on Co(0001) by all 3 methods."}}, "run_times": {"about": "Measured hours of all the calculations that this pair draws on, most of which other records share. A card is a GPU.", "programs": ["dft", "dft", "PET-MAD-S 1.6.0", "PET-OMat-S 1.0.0", "simple-dftd3 1.7"], "r²SCAN+rVV10": {"core_hours": 4021.59}, "rev-vdW-DF2": {"core_hours": 206.46}, "optB88-vdW": {"core_hours": 190.89}, "HSE06-D3(BJ)": {"core_hours": 1.42, "card_hours": 0.14}, "ωB97M-V": {"core_hours": 5.22, "card_hours": 0.27}, "searches, and other runs": {"core_hours": 1111.82, "card_hours": 0.29}}}